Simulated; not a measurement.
{"what": "Modifying a surface, as before an etch: O replaced by 2 Cl, on bare anatase TiO₂(101)", "coverage": "9 exchanges in the cell, which is 7.8 per nm², or 3/2 for each (1×1) cell of the unreconstructed face", "series": "The coverage changes, through 1, 2, 3, 4, 6 and 9 in the cell.", "method": "Plane-wave PAW DFT in our DFT code, with a smooth cutoff centred on 570 eV, a Γ-centred 2×2 mesh, a dipole correction, and Gaussian smearing of 0.02 eV, extrapolated to zero. Slabs and gases were relaxed in r²SCAN+rVV10. RPBE, rev-vdW-DF2 and HSE06 are single points on the r²SCAN+rVV10 structures and lattice, and of those only rev-vdW-DF2 has dispersion. The cell keeps the untreated lattice, so a modified layer can be strained. Energies have no zero-point, thermal or spin–orbit terms, and none is a barrier. Each slab's energy had a search for lower electronic states, spin-polarised ones included (a lighter one in HSE06). Each gas is the lowest of a few shapes, in each functional's own lowest spin, which needn't be the measured ground state.", "starting_surface": "Ti₄₈O₉₆, over 116.0 Å². The slab was cut from the bulk crystal, with 4 corrugated layers, of which the lowest is held. Its back is bare and relaxed.", "search": "Basin hopping with short anneals, on the learned potentials PET-MAD-XS and PET-MAD-S (1.6), which have no spin, tried 25,010 structures, with the added atoms on the surface, in its bonds and beneath it. From the lowest, 200 more were tried on another learned potential. The lowest structures with other added elements were also tried here, first on a learned potential. The surface's own atoms could move, but none was added or lost beyond the exchange, which fixes only the net composition. A structure didn't count if a molecule had come off, if two like added atoms had bonded, if one lay among the held atoms, or if it stood over 6 Å above the starting top. DFT calculated 18 of them and relaxed 8, with PET-MAD-S choosing the optimiser's steps. The lowest in this cell needn't be the real surface's form, nor one that it can reach.", "known_errors": "This surface's values haven't been checked against measurements. On elemental metals, r²SCAN+rVV10 overbound 14 measured adatoms by a mean 12% of their bonds (0.41 eV), and RPBE erred by 5%. Against nine measured enthalpies of reactions among main-group gases, the bare electronic energies were off by a mean 2% (0.16 eV) in r²SCAN+rVV10, 8% in RPBE, 5% in rev-vdW-DF2 and 2% in HSE06. Against four of tungsten's fluorides, which also lack spin–orbit coupling, r²SCAN+rVV10 overbound by a mean 7% (0.9 eV). Removal energies haven't been checked against measurements, and aren't etch rates. They can jump by several eV between coverages, with how well the hole heals. Of about 1,600 whose remaining atoms another calculation also reached, a fifth were over 10% lower with the rest in its lowest known form. RPBE's removal energies can be far below the others'. In one test each on Si, TiN and HfO₂, relaxing the slabs in RPBE at its own volume raised them by 1, 5 and 19% (up to 0.65 eV), which closed under a fifth of that difference. A second search, twice as hard and from another seed, ended over 0.05 eV a cell above or below the first in 3 of 78 plain overlayers, and in 33 of 76 rebuilt layers. Those 33 differed by a median 3% of the mean reaction energy (0.04 eV), and four by over 10%. On the same structures and one k-point, VASP differed from our DFT code by a mean 0.7% in both 173 reaction energies (0.01 eV) and 100 removal energies (0.03 eV). Lower structures can still have been missed. A rebuilt layer's shift of levels depends on the structure that its search ended in, which all the methods share. In 76 such layers a second search moved it by a mean 22% (0.24 eV) in r²SCAN+rVV10, and by up to 2 eV, with a change of sign. It moved 78 plain overlayers' shifts by a mean 4%, and seven of those by 0.05 to 0.5 eV.", "lowest_structure_in_r²SCAN+rVV10": "Back bonds broken in the cell, besides those of the atoms that were exchanged: 12. Added atoms that lie beneath a neighbour: 6. Atoms other than H, N, O, S and halogens that lie over 1.2 Å from the starting places that they best match: 6 Ti (up to 4.8 Å; 6 lifted by over 1.5 Å, and at most 4.0). New bonds among the surface's own atoms: 12 Ti–O.", "reaction_energies_eV (negative is downhill)": [{"reaction": "O(surface) + 2 HCl(g) → 2 Cl(surface) + H₂O(g)", "mean_from_the_starting_surface": {"r²SCAN+rVV10": -0.53, "RPBE": -0.12, "rev-vdW-DF2": -0.47, "HSE06": -0.29}, "methods_on_its_sign": "they agree", "mean_from_6_to_9_in_the_cell": {"r²SCAN+rVV10": -0.1, "RPBE": -0.61, "rev-vdW-DF2": -0.22, "HSE06": -0.16}}, {"reaction": "O(surface) + Cl₂(g) → 2 Cl(surface) + 1/2 O₂(g)", "mean_from_the_starting_surface": {"r²SCAN+rVV10": 0.04, "RPBE": 0.43, "rev-vdW-DF2": 0.23, "HSE06": 0.37}, "methods_on_its_sign": "they agree"}], "taking_off_an_atom": {"about": "The energy to take one atom of the surface into the gas, alone or with ligands from within 5 Å. PET-MAD-S ranked up to 12 unlike atoms that have enough within that reach, mostly with only their own and the nearest others, and DFT relaxed what the easiest of those left behind. That had no further search, so each value is an upper bound on its reaction's energy in this cell. A lone atom was taken from a modified site. Bonds and moves are net changes, since a like atom can drop into the hole. Only these products were tried.", "from_this_surface": [{"leaves_as": "TiCl₄(g)", "its_unpaired_electrons_in_r²SCAN+rVV10": 0, "energy_eV": {"r²SCAN+rVV10": 2.68, "RPBE": 0.08, "rev-vdW-DF2": 2.36, "HSE06": 1.24}, "methods_on_the_sign": "they agree", "bonds_cut": {"Ti–O": 4, "Ti–Cl": 3}, "its_ligands": "It had 2 of its 4 ligands, and took 2 from other atoms.", "atoms_tried": 3, "largest_move_of_the_rest_Å": 1.45}]}, "the_modified_layer": {"about": "All in r²SCAN+rVV10, as means over each group. For the surface's own atoms, two numbers are the values before and after the modification. Bonds are judged by distance. A back bond joins two of the starting surface's atoms, other than H and terminal groups, and counts as broken once it's 25% longer or another atom has gone into it. ICOHP (more negative for a stronger covalent bond, and not a bond energy) and the bond order ICOBI come from our DFT code's own, still provisional projection, and compare only between bonds of the same elements. Bader's charges are left out where their basins are in doubt. Löwdin's depend on the projection, and show only trends.", "added_atoms": [{"atoms": "9 Cl, bonded to 1 Ti", "height_over_those_Å": 1.48, "Bader_charge_e": -0.47, "Löwdin_charge_e": -0.2, "Cl–Ti": {"length_Å": 2.19, "ICOHP_eV": -5.07, "ICOBI": 1.14}}, {"atoms": "6 Cl, bonded to 2 Ti, with at least one of those over 0.6 Å above it", "height_over_those_Å": -0.04, "Bader_charge_e": -0.6, "Löwdin_charge_e": -0.3, "Cl–Ti": {"length_Å": 2.447, "range_Å": [2.36, 2.55], "ICOHP_eV": -2.78, "ICOBI": 0.48}}, {"atoms": "3 Cl, bonded to 2 Ti", "height_over_those_Å": 1.72, "Bader_charge_e": -0.58, "Löwdin_charge_e": -0.26, "Cl–Ti": {"length_Å": 2.416, "ICOHP_eV": -2.93, "ICOBI": 0.5}}], "lowest_and_highest_added_atom_over_the_starting_top_Å": [-2.9, 4.66], "mean_distance_to_the_nearest_like_added_atom_Å": {"Cl": 3.21}, "the_surface's_atoms": [{"atoms": "12 Ti, bonded to 1 Cl of the added atoms", "rise_Å": -0.02, "Bader_charge_e": [2.34, 2.31], "change_of_Löwdin_charge_e": -0.06, "back_bonds_an_atom": {"before": 5.8, "kept": 4.8, "lost_in_the_exchange": 1.0, "new": {"O": 0.2}}, "kept_back_bonds": {"to": "O", "length_Å": [1.962, 1.939], "ICOHP_eV": [-4.11, -4.47], "ICOBI": [0.599, 0.672]}}, {"atoms": "3 lifted Ti, bonded to 2 Cl of the added atoms", "rise_Å": 2.52, "Bader_charge_e": [2.3, 2.25], "change_of_Löwdin_charge_e": -0.14, "back_bonds_an_atom": {"before": 5.0, "kept": 2.0, "broken": 2.0, "lost_in_the_exchange": 1.0, "new": {"O": 2.0}}, "kept_back_bonds": {"to": "O", "length_Å": [1.967, 1.939], "ICOHP_eV": [-4.08, -4.33], "ICOBI": [0.6, 0.637]}}, {"atoms": "3 lifted Ti, bonded to 3 Cl of the added atoms", "rise_Å": 3.99, "Bader_charge_e": [2.33, 2.18], "change_of_Löwdin_charge_e": -0.21, "back_bonds_an_atom": {"before": 6.0, "kept": 2.0, "broken": 2.0, "lost_in_the_exchange": 2.0, "new": {"O": 1.0}}, "kept_back_bonds": {"to": "O", "length_Å": [1.926, 1.969], "ICOHP_eV": [-4.5, -4.0], "ICOBI": [0.659, 0.599]}}], "broken_back_bonds_in_the_cell": 12}, "levels_eV": {"about": "The edges are the highest filled and lowest empty levels on the mesh, from the vacuum over the top face. The whole slab's are often states of its untreated back. They are a thin slab's, which may be surface states, and aren't the bulk's ionisation energy or electron affinity.", "edges": {"r²SCAN+rVV10": {"before": {"whole_slab": [-7.74, -5.0]}, "after": {"whole_slab": [-8.28, -6.27]}}, "HSE06": {"before": {"whole_slab": [-8.47, -4.59]}, "after": {"whole_slab": [-8.86, -5.95]}}}, "rise_of_the_vacuum_level_over_the_held_atoms'_potential": {"r²SCAN+rVV10": 1.42, "RPBE": 1.42, "rev-vdW-DF2": 1.24, "HSE06": 1.51}}, "other_structures": {"others_that_r²SCAN+rVV10_relaxed_to_within_0.01_to_0.2_eV_a_cell": 1}, "structure": {"about": "Relaxed in r²SCAN+rVV10, in Cartesian Å, and without its 72 deepest atoms.", "cell": [[11.325, 0.0, 0.0], [0.0, 10.247, 0.0], [0.0, 0.0, 32.0]], "added": ["Cl 7.55 6.69 19.46", "Cl 3.77 6.69 19.46", "Cl 11.32 6.69 19.46", "Cl 5.66 4.06 18.36", "Cl 1.89 4.06 18.36", "Cl 9.44 4.06 18.36", "Cl 3.77 9.55 17.82", "Cl 7.55 9.55 17.82", "Cl 11.32 9.55 17.82", "Cl 5.66 2.85 15.46", "Cl 9.44 2.85 15.46", "Cl 1.89 2.85 15.46", "Cl 7.55 8.20 14.96", "Cl 3.77 8.20 14.96", "Cl 11.32 8.20 14.96", "Cl 7.55 9.57 11.90", "Cl 11.32 9.57 11.90", "Cl 3.77 9.57 11.90"], "others": ["Ti 3.77 7.41 17.39", "Ti 7.55 7.41 17.39", "Ti 11.32 7.41 17.39", "O 5.66 6.93 17.10", "O 9.44 6.93 17.10", "O 1.89 6.93 17.10", "Ti 5.66 5.11 16.44", "Ti 1.89 5.11 16.44", "Ti 9.44 5.11 16.44", "O 3.77 5.49 16.21", "O 7.55 5.49 16.21", "O 11.32 5.49 16.21", "O 1.89 5.64 14.37", "O 5.66 5.64 14.37", "O 9.44 5.64 14.37", "Ti 11.32 6.06 13.98", "Ti 3.77 6.06 13.98", "Ti 7.55 6.06 13.98", "O 3.77 4.17 13.40", "O 11.32 4.17 13.40", "O 7.55 4.17 13.40", "Ti 5.66 3.69 13.20", "Ti 9.44 3.69 13.20", "Ti 1.89 3.69 13.20", "O 1.89 2.10 12.45", "O 9.44 2.10 12.45", "O 5.66 2.10 12.45", "O 11.32 6.74 12.38", "O 3.77 6.74 12.38", "O 7.55 6.74 12.38", "O 1.89 4.34 11.37", "O 9.44 4.34 11.37", "O 5.66 4.34 11.37", "Ti 11.32 7.48 10.64", "Ti 3.77 7.48 10.63", "Ti 7.55 7.48 10.63", "Ti 1.89 2.46 10.61", "Ti 9.44 2.46 10.61", "Ti 5.66 2.46 10.61", "O 1.89 7.21 10.44", "O 9.44 7.21 10.44", "O 5.66 7.21 10.44", "O 11.32 2.15 10.40", "O 3.77 2.15 10.40", "O 7.55 2.15 10.40", "O 1.89 0.63 9.86", "O 9.44 0.63 9.86", "O 5.66 0.63 9.86", "O 11.32 5.73 9.80", "O 3.77 5.73 9.80", "O 7.55 5.73 9.80", "Ti 5.66 5.31 9.75", "Ti 9.44 5.31 9.75", "Ti 1.89 5.31 9.75", "Ti 11.32 0.29 9.71", "Ti 3.77 0.29 9.71", "Ti 7.55 0.29 9.71", "O 3.77 8.73 9.09", "O 7.55 8.73 9.09", "O 11.32 8.73 9.09", "O 1.89 3.58 8.97", "O 5.66 3.58 8.97", "O 9.44 3.58 8.97"]}, "run_times": ["r²SCAN+rVV10 relaxation of the starting surface in our DFT code, with other functionals' single points (144 atoms): 764 s on 16 vCPUs (AMD EPYC).", "r²SCAN+rVV10 relaxations of a gas in our DFT code, with other functionals' single points, 5 runs (2 to 5 atoms): 93 to 800 s each on 8 vCPUs (AMD EPYC).", "relaxations with the treatment undone, on the learned potential PET-MAD-S (1.6): 179 s on 16 vCPUs (AMD EPYC).", "HSE06 single points in our DFT code, from r²SCAN+rVV10's states (144 atoms): 64 s on one H100.", "basin hopping on the learned potentials PET-MAD-XS and PET-MAD-S (1.6), 2 runs (153 atoms): 4,515 to 4,808 s each on 16 vCPUs (AMD EPYC, Intel Xeon).", "random changes to structures, with no calculation: 11 s on 4 vCPUs (Intel Xeon).", "relaxations with a learned potential, and not DFT, 2 runs (153 atoms): 2 to 30 s each on one shared H100.", "r²SCAN+rVV10 relaxations of a coverage's candidates in our DFT code, with other functionals' single points (153 atoms): 2,439 s on 16 vCPUs (AMD EPYC).", "r²SCAN+rVV10 relaxations of the surfaces that products leave behind, in our DFT code, with other functionals' single points (148 atoms): 848 s on 16 vCPUs (AMD EPYC).", "HSE06 single points in our DFT code, from r²SCAN+rVV10's states (153 atoms): 127 s on one H200."]}